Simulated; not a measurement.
{"formula": "Tl2SmP2S7", "space_group": "C2/c", "property": "orbital make-up of the electronic states", "method": {"name": "r²SCAN+rVV10, with Löwdin's projections of the states", "program": "our DFT code", "known_error": "In our tests on 61 crystals, our DFT code and VASP agreed within 0.05 eV on a centre and 1 point on a share nine times in ten, but another choice of orbitals often changes a share by 10 to 60% of itself, and typically moves a centre by 0.1 eV, or by 0.3 for an early metal's d and 0.7 for a metal's p."}, "notes": ["Our DFT code projects the states on free atoms' orbitals, made orthogonal by Löwdin's method, and our own script averages over energy, so counts and shares are approximate.", "A shell's centre is the mean energy of the middle 80% of its filled states, over all its element's atoms, and its marks are the means around their 10% and 90% points. Its count includes its share of the bonds, so a formally empty shell has one too.", "Energies are from the valence-band top, and states are counted down to −17 eV. A shell may have gaps between its marks, so its centre is a mean and needn't be a level. Weight in a distant band can pull a mark far out, and the centre too.", "The shares of the highest filled and the lowest empty state are means over any states that are degenerate with them. Those within 0.3 eV can differ, since a flatter band nearby can outweigh that state.", "The rest of the states lies in shells that aren't named, such as most elements' outer s, or in no orbital, as between the atoms. Most metals' empty p shells aren't projected on, so their neighbours' counts and shares take in part of that weight.", "The d shell of Sm is wide enough to take in part of the neighbours' states, so its weight in the filled states can be too high.", "These states are calculated without spin–orbit coupling, which would split Tl 6p.", "The remaining notes are on the crystal's structure and ground state.", "Sm is calculated as trivalent, with its 4f electrons held in the core, so their moment and levels are left out. Its PAW file is pslibrary's, regenerated with an added f projector that was set by agreement with VASP.", "Sm's empty 4f level may really lie below the conduction band, and narrow the gap.", "The gap in r²SCAN+rVV10 is usually too narrow, unless a real 4f level lies inside it.", "The ground state's values with spin–orbit coupling are our DFT code's without it, plus the changes that VASP finds in r²SCAN, since our DFT code can't add it with our PAW files that hold 4f electrons in the core."], "caution": "The crystal's structure or ground state is in some doubt; see the notes after the results.", "structure": {"cell": {"a": 22.759, "b": 6.687, "c": 18.501, "beta": 122}, "sites": [["Tl", "8f", 0.0105, 0.0292, 0.38], ["Tl", "8f", 0.1828, 0.499, 0.5256], ["Sm", "8f", 0.154, 0.4581, 0.735], ["P", "8f", 0.0487, 0.4741, 0.8126], ["P", "8f", 0.1655, -0.0023, 0.6349], ["S", "8f", 0.0171, 0.477, 0.895], ["S", "8f", 0.1005, 0.2238, 0.8158], ["S", "8f", 0.1017, 0.281, 0.3131], ["S", "8f", 0.099, 0.2326, 0.5806], ["S", "8f", 0.1056, 0.2527, 0.1009], ["S", "8f", 0.2207, 0.0501, 0.7644], ["S", "8f", 0.2323, 0.0151, 0.0937]], "relaxed_in": "r²SCAN+rVV10", "starting_structure": "a calculated one from the Materials Project"}, "values": {"filled_shells": {"Tl 6s": {"electrons_per_atom": 2.0, "centre_eV": -3.75, "lower_mark_eV": -5.5, "upper_mark_eV": -0.9}, "Tl 6p": {"electrons_per_atom": 0.8, "centre_eV": null, "lower_mark_eV": null, "upper_mark_eV": -0.9}, "Sm 5d": {"electrons_per_atom": 1.8, "centre_eV": null, "lower_mark_eV": null, "upper_mark_eV": -0.8}, "P 3p": {"electrons_per_atom": 2.9, "centre_eV": null, "lower_mark_eV": null, "upper_mark_eV": -3.4}, "S 3p": {"electrons_per_atom": 4.5, "centre_eV": -2.26, "lower_mark_eV": -5.7, "upper_mark_eV": -0.5}}, "shares_within_0.3_eV_of_the_valence_band_top_percent": {"S 3p": 92, "Tl 6s": 2, "Sm 5d": 2, "P 3p": 1, "Tl 6p": 1, "the rest": 2}, "shares_within_0.3_eV_of_the_conduction_band_bottom_percent": {"S 3p": 27, "Sm 5d": 24, "Tl 6p": 16, "P 3p": 4, "the rest": 28}, "shares_of_the_highest_filled_state_percent": {"S 3p": 98, "the rest": 1}, "shares_of_the_lowest_empty_state_percent": {"S 3p": 29, "Sm 5d": 19, "Tl 6p": 18, "P 3p": 3, "Tl 6s": 1, "the rest": 30}}, "ground_state": {"method": "r²SCAN+rVV10", "program": "our DFT code", "energy_above_hull_meV_per_atom": 0, "magnetic_order_without_4f_moments": "none"}, "notes_on_the_results": {"notes": ["Part of Tl 6p lies far down, among the s bands, which pull its lower mark down to −13.7 eV, and can pull its centre too, which comes out at −3.99 eV, so neither is given as a value.", "Part of Sm 5d lies far down, among the s bands, which pull its lower mark down to −11.3 eV, and can pull its centre too, which comes out at −3.20 eV, so neither is given as a value.", "Part of P 3p lies far down, among the s bands, which pull its lower mark down to −12.8 eV, and can pull its centre too, which comes out at −7.41 eV, so neither is given as a value.", "The remaining notes are on the crystal's structure and ground state.", "Learned potentials relaxed some other structures of this formula and put them higher, and DFT didn't calculate them, so one may still be lower."]}, "run_times": {"this_property": ["Our DFT code, r²SCAN+rVV10 single point with density of states (48 atoms, 4×4×4 k-mesh, 9×9×9 k-mesh for the density of states): 12 min on 16 vCPUs (AMD EPYC)."]}}